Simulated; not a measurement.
{"formula": "BaTeO3", "space_group": "P2_1/m", "property": "refractive index and optical absorption", "method": {"name": "r²SCAN by independent particles, moved to HSE06's gap, without excitons, local fields, phonons or spin–orbit coupling", "program": "dft", "known_error": "In our tests on 54 crystals with direct gaps over 1.2 eV, it missed the refractive index measured below the gap by 3% on average, while Abbe numbers were about a quarter too high, and absorption near the edge was often only half the measured."}, "notes": ["Local fields, which are strong in a molecule or a molecular ion, would lower the index most along its bonds, and can halve the birefringence. If p, d or f levels of Te form a band edge, spin–orbit coupling mixes them, which can brighten a weak or forbidden transition, though not one that parity forbids, and can shrink the spread between polarisations.", "The onsets share the error of HSE06's gap. In our tests on 150 semiconductors to which it gave 1 to 4 eV, HSE06 missed the measured gap by 0.3 eV on average, and was up to about 1 eV too narrow in ionic ones.", "Coordinates of k are in the reciprocal axes of the conventional cell.", "The remaining notes are on the crystal's structure and ground state.", "The gap in r²SCAN is typically 20 to 30% too narrow, by our tests."], "values": {"refractive_index_at_long_wavelengths": 1.94, "electronic_permittivity": 3.77, "refractive_index_at_589_nm": 1.99, "refractive_index_at_589_nm_by_polarisation": {"at 8° from c": 1.89, "along b": 2.02, "nearly perpendicular to the bc plane": 2.06}, "birefringence_at_long_wavelengths": 0.146, "birefringence_at_589_nm": 0.171, "abbe_number": 24, "onset_of_direct_absorption_at_1_per_μm_eV": 3.9, "onset_above_band_gap_eV": 0.01, "onset_of_direct_absorption_at_10_per_μm_eV": 4.7, "direct_absorption_at_589_nm_per_μm": 0, "efficiency_of_an_ideal_solar_cell_0.5_μm_thick_by_direct_absorption_percent": 0.1}, "structure": {"cell": {"a": 4.636, "b": 5.939, "c": 7.103, "beta": 106.33}, "sites": [["Ba", "2e", 0.1607, 0.25, 0.3108], ["Te", "2e", 0.4292, 0.25, 0.8507], ["O", "2e", 0.8456, 0.25, 0.8875], ["O", "4f", 0.3224, 0.0124, 0.6721]], "relaxed_in": "r²SCAN", "starting_structure": "a measured one from the Crystallography Open Database"}, "measured": ["The measured optical gap is 3.8 eV, from a Tauc plot for direct transitions, at an unstated temperature, by diffuse reflectance, on a powder, taken here to be of the form with space group P2_1/m (Pullicino et al., Crystal Growth & Design, 2026).", "A measured optical gap includes the effect of vibrations, which usually narrow it, by as much as 1 eV in the widest gaps. The exciton's binding lowers it too, and only some calculations include that. It can lie above a calculated one where the gap is indirect or forbidden, or where it is read from a Tauc plot, which depends on the kind of transition that is assumed."], "ground_state": {"method": "r²SCAN", "program": "dft", "energy_above_hull_meV_per_atom": 0, "magnetic_order": "none"}, "notes_on_the_results": {"notes": ["Every transition is moved up by 0.70 eV, which makes the least direct gap 3.90 eV, as in HSE06. That is also its band gap, to within 0.02 eV.", "The transition across r²SCAN's least direct gap, at the zone-boundary point k = (0.5, 0, 0), is weak: its Kane energy 2|p|²/m is 0.75 eV, as a mean over polarisations. The first transition at that point whose mean Kane energy is 1 eV or more lies 1.42 eV higher.", "Some polarisation reaches 1 per μm at 3.90 eV, and at 4.68 eV all of them do, a spread of 0.78 eV.", "Up to 11 eV, the mean ε₂, smoothed, has peaks of 3.1 at 5.4 eV, 3.2 at 6.5 eV, 4.6 at 7.8 eV and 3.7 at 10.8 eV."]}, "run_times": {"this_property": ["HSE06 single point with band energies (10 atoms, 36 k-points, bands at 4 k-points): 35 s on 16 vCPUs (AMD EPYC).", "r²SCAN single point with independent-particle optics, 2 runs (10 atoms, 90 k-points): 12 s (1 k-point for the optics, 29 empty bands) and 6.8 min (48 empty bands) on 4 vCPUs (AMD EPYC).", "Together these used 37 vCPU-minutes."]}}